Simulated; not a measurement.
{"formula": "K2YPuTe4", "space_group": "P2/m", "property": "refractive index and optical absorption", "method": {"name": "r²SCAN+rVV10 by independent particles, moved to HSE06's gap, without excitons, local fields, phonons or spin–orbit coupling", "program": "dft", "known_error": "We have no test on magnets, and in our tests on 54 other crystals with direct gaps over 1.2 eV, it missed the refractive index measured below the gap by 3% on average."}, "notes": ["Spin–orbit coupling, which is left out, splits a partly filled f shell, and may change the gap and this spectrum markedly.", "The onsets share the error of HSE06's gap. We have no test on such magnets, and in our tests on four magnetic dioxides of actinides HSE06 missed the measured gap by 0.3 eV on average.", "The remaining notes are on the crystal's structure and ground state.", "A partly filled 5f shell has several states in r²SCAN, and a calculation can end in one that is up to 0.1 eV per atom above the lowest, with another gap and another ranking of the magnetic orders.", "With moments on an open 5f shell, the gap in r²SCAN+rVV10 was typically one to two thirds of HSE06's in our tests, both without spin–orbit coupling, which may narrow them.", "r²SCAN+rVV10 can choose the wrong magnetic order, or give one to a crystal that really has none."], "caution": "Some of these results are doubtful; see the notes after them.", "structure": {"cell": {"a": 7.811, "b": 4.544, "c": 8.479, "beta": 108.03}, "sites": [["K", "1a", 0, 0, 0], ["K", "1e", 0.5, 0.5, 0], ["Y", "1f", 0, 0.5, 0.5], ["Pu", "1g", 0.5, 0, 0.5], ["Te", "2m", 0.2333, 0, 0.7124], ["Te", "2n", 0.2577, 0.5, 0.2863]], "relaxed_in": "r²SCAN+rVV10", "starting_structure": "a calculated one from the Alexandria database"}, "values": {"refractive_index_at_long_wavelengths": 2.4, "electronic_permittivity": 5.77, "refractive_index_at_589_nm": 2.63, "refractive_index_at_589_nm_by_polarisation": {"nearly perpendicular to the ab plane": 2.42, "along b": 2.71, "at 4° from a": 2.75}, "birefringence_at_long_wavelengths": 0.194, "birefringence_at_589_nm": 0.328, "abbe_number": null, "onset_of_direct_absorption_at_1_per_μm_eV": 2.46, "onset_above_band_gap_eV": 0.52, "onset_of_direct_absorption_at_10_per_μm_eV": 2.84, "direct_absorption_at_589_nm_per_μm": 0.41, "efficiency_of_an_ideal_solar_cell_0.5_μm_thick_by_direct_absorption_percent": 13.5}, "ground_state": {"method": "r²SCAN+rVV10", "program": "dft", "energy_above_hull_meV_per_atom": 0, "magnetic_order": "antiferromagnetic"}, "notes_on_the_results": {"notes": ["Every transition is moved up by 1.04 eV, which makes the least direct gap 1.94 eV, as in HSE06. That is also its band gap.", "The transition across r²SCAN+rVV10's least direct gap is forbidden or nearly so: its Kane energy 2|p|²/m is under 0.01 eV. The first transition at that point whose mean Kane energy is 1 eV or more lies 1.56 eV higher.", "Direct absorption that is under 1 per μm, but can still matter in a thick piece, begins at the least direct gap of 1.94 eV.", "Some polarisation reaches 1 per μm at 2.15 eV, and at 2.74 eV all of them do, a spread of 0.59 eV. The first polarisation lies at 5° from a and the last perpendicular to the ab plane, 83° apart. In between, the strongest absorption falls back to 0.72 per μm, at 2.38 eV.", "Up to 9 eV, the mean ε₂, smoothed by 0.1 eV, has peaks of 6.8 at 4.0 eV and 8.1 at 7.1 eV.", "Light of 589 nm lies above the direct gap, so the index there is the real part of a complex one, which we haven't tested and which can change fast with the wavelength. The mean index rises by 0.2104 from 656 to 486 nm, for an Abbe number of 7.7, which doesn't count, since the crystal absorbs at or near those wavelengths.", "Sunlight (AM1.5G) offers 16.0 mA/cm² above the band gap of 1.94 eV, of which a film 500 nm thick on a mirror, with no reflection at its front, absorbs 9.0. With only the radiative loss of a perfect absorber with that gap, a film's efficiency would be 13.5%. That is as uncertain as the absorption near the edge.", "The shift exceeds the gap that it corrects, so the strength of the absorption near the edge is uncertain. Where that absorption is strong, the index is uncertain too, even at long wavelengths. In a magnet one shift for all transitions is crude, and those within an ion's own shell, which colour many such crystals, are missing. With Pu, spin–orbit coupling could lower the edge by anything from almost nothing to about 1.2 eV, and no value from this spectrum is corrected for that. If p, d or f levels of Pu and Te form a band edge, spin–orbit coupling mixes them, which can brighten a weak or forbidden transition, though not one that parity forbids, and can shrink the spread between polarisations. r²SCAN+rVV10 misplaces the f levels of Pu, so the transitions from or to them are unreliable.", "The remaining notes are on the crystal's structure and ground state.", "The ground state's moments on plutonium are the spins alone, without the orbital moments that spin–orbit coupling brings. The real moments on plutonium, and their order, may be quite different, or they may vanish."]}, "run_times": {"this_property": ["HSE06 single point with band energies, 2 runs (16 atoms, 20 k-points, bands at 9 k-points, spin-polarised): 11 to 17 min each on 32 vCPUs (Intel Xeon).", "PBEsol+U single point, 3 runs (16 atoms, 6 k-points, spin-polarised): 9 s to 1.9 min each on 4 vCPUs, summing to 2.5 min.", "PBEsol+U search for the lowest filling of the orbitals (16 atoms, 6 k-points, spin-polarised, light settings): 69 s on 4 vCPUs (AMD EPYC).", "r²SCAN+rVV10 single point with independent-particle optics, 2 runs (16 atoms, 64 k-points, spin-polarised): 84 s (1 k-point for the optics, 62 empty bands) and 35 min (131 empty bands, k·p interpolation between the k-points) on 16 vCPUs (AMD EPYC).", "Together these used 25 vCPU-hours."]}}